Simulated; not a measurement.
{"formula": "Dy3CoGaS7", "space_group": "P6_3", "property": "orbital make-up of the electronic states", "method": {"name": "r²SCAN, with Löwdin's projections of the states", "program": "our DFT code", "known_error": "In our tests on 61 crystals, our DFT code and VASP agreed within 0.05 eV on a centre and 1 point on a share nine times in ten, but another choice of orbitals often changes a share by 10 to 60% of itself, and typically moves a centre by 0.1 eV, or by 0.3 for an early metal's d and 0.7 for a metal's p."}, "notes": ["Our DFT code projects the states on free atoms' orbitals, made orthogonal by Löwdin's method, and our own script averages over energy, so counts and shares are approximate.", "A shell's centre is the mean energy of the middle 80% of its filled states, over all its element's atoms, and its marks are the means around their 10% and 90% points. Its count includes its share of the bonds, so a formally empty shell has one too.", "Energies are from the valence-band top, and states are counted down to −12 eV, or −17 for Dy 5d, Ga 4s, Ga 4p and S 3p. A shell may have gaps between its marks, so its centre is a mean and needn't be a level. Weight in a distant band can pull a mark far out, and the centre too.", "The shares of the highest filled and the lowest empty state are means over any states that are degenerate with them. Those within 0.3 eV can differ, since a flatter band nearby can outweigh that state.", "The rest of the states lies in shells that aren't named, such as most elements' outer s, or in no orbital, as between the atoms. Most metals' empty p shells aren't projected on, so their neighbours' counts and shares take in part of that weight.", "The d shell of Dy is wide enough to take in part of the neighbours' states, so its weight in the filled states can be too high.", "The remaining notes are on the crystal's structure and ground state.", "Dy is calculated as trivalent, with its 4f electrons held in the core, so their moment and levels are left out. Its PAW file is pslibrary's, regenerated with an added f projector that was set by agreement with VASP.", "r²SCAN can choose the wrong magnetic order, or give one to a crystal that really has none."], "caution": "The crystal's structure or ground state is in some doubt; see the notes after the results.", "values": {"filled_shells": {"Dy 5d": {"electrons_per_atom": 1.8, "centre_eV": null, "lower_mark_eV": null, "upper_mark_eV": -1.3}, "Co 3d": {"electrons_per_atom": 7.4, "centre_eV": -2.49, "lower_mark_eV": -4.5, "upper_mark_eV": -0.4}, "Ga 4s": {"electrons_per_atom": 0.9, "centre_eV": -8.05, "lower_mark_eV": -13.4, "upper_mark_eV": -4.3}, "Ga 4p": {"electrons_per_atom": 1.7, "centre_eV": null, "lower_mark_eV": null, "upper_mark_eV": -1.9}, "S 3p": {"electrons_per_atom": 4.7, "centre_eV": -2.64, "lower_mark_eV": -4.8, "upper_mark_eV": -0.9}}, "shares_within_0.3_eV_of_the_valence_band_top_percent": {"S 3p": 61, "Co 3d": 31, "Dy 5d": 4, "the rest": 3}, "shares_within_0.3_eV_of_the_conduction_band_bottom_percent": {"Co 3d": 80, "S 3p": 13, "Dy 5d": 4, "the rest": 3}, "shares_of_the_highest_filled_state_percent": {"S 3p": 66, "Co 3d": 24, "Dy 5d": 6, "the rest": 3}, "shares_of_the_lowest_empty_state_percent": {"Co 3d": 81, "S 3p": 11, "Dy 5d": 3, "the rest": 4}}, "structure": {"cell": {"a": 9.579, "c": 6.138}, "sites": [["Dy", "6c", 0.1559, 0.377, 0], ["Co", "2a", 0, 0, 0.173], ["Ga", "2b", "1/3", "2/3", 0.5735], ["S", "2b", "1/3", "2/3", 0.2082], ["S", "6c", 0.0881, 0.5674, 0.7312], ["S", "6c", 0.1028, 0.2358, 0.4081]], "relaxed_in": "r²SCAN", "starting_structure": "a calculated one from the Materials Project"}, "ground_state": {"method": "r²SCAN", "program": "our DFT code", "energy_above_hull_meV_per_atom": 26, "magnetic_order_without_4f_moments": "antiferromagnetic", "kind_of_order_is_decided_in_this_method": false}, "notes_on_the_results": {"notes": ["Part of Dy 5d lies far down, among the s bands, which pull its lower mark down to −12.3 eV, and can pull its centre too, which comes out at −4.01 eV, so neither is given as a value.", "Part of Ga 4p lies far down, among the s bands, which pull its lower mark down to −12.5 eV, and can pull its centre too, which comes out at −6.63 eV, so neither is given as a value.", "The remaining notes are on the crystal's structure and ground state.", "In its magnetic order, a distortion shifts atoms by up to 0.02 Å, which is averaged out in the structure that is given.", "Without a U, the gap in r²SCAN of a compound with moments on an open d shell can be several times too narrow."]}, "run_times": {"this_property": ["Our DFT code, r²SCAN single point with density of states (48 atoms, 45 k-points, 216-point k-mesh for the density of states, spin-polarised): 18 min on 16 vCPUs (AMD EPYC)."]}}